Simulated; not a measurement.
{"formula": "Ac(SeO4)Cl", "space_group": "C2/m", "property": "refractive index and optical absorption", "method": {"name": "r²SCAN by independent particles, moved to HSE06's gap, without excitons, local fields, phonons or spin–orbit coupling", "program": "dft", "known_error": "In our tests on 54 crystals with direct gaps over 1.2 eV, it missed the refractive index measured below the gap by 3% on average, while Abbe numbers were about a quarter too high, and absorption near the edge was often only half the measured."}, "notes": ["The remaining notes are on the crystal's structure and ground state.", "The gap in r²SCAN is typically 20 to 30% too narrow, by our tests."], "structure": {"cell": {"a": 10.514, "b": 7.601, "c": 7.052, "beta": 103.82}, "sites": [["Ac", "4i", 0.2271, 0, 0.1467], ["Se", "4i", 0.3653, 0, 0.7416], ["Cl", "4i", 0.0294, 0, 0.7661], ["O", "4i", 0.2857, 0, 0.5139], ["O", "4i", 0.4777, 0, 0.237], ["O", "8j", 0.1799, 0.3305, 0.1404]], "relaxed_in": "r²SCAN", "starting_structure": "a calculated one from the Alexandria database"}, "values": {"refractive_index_at_long_wavelengths": 1.73, "electronic_permittivity": 2.99, "refractive_index_at_589_nm": 1.75, "refractive_index_at_589_nm_by_polarisation": {"along b": 1.7, "along c": 1.76, "perpendicular to the bc plane": 1.79}, "birefringence_at_long_wavelengths": 0.085, "birefringence_at_589_nm": 0.092, "abbe_number": 48, "onset_of_direct_absorption_at_1_per_μm_eV": 5.4, "onset_above_band_gap_eV": 0.46, "onset_of_direct_absorption_at_10_per_μm_eV": 6.28, "direct_absorption_at_589_nm_per_μm": 0, "efficiency_of_an_ideal_solar_cell_0.5_μm_thick_by_direct_absorption_percent": 0.0}, "ground_state": {"method": "r²SCAN", "program": "dft", "energy_above_hull_meV_per_atom": 4, "magnetic_order": "none"}, "notes_on_the_results": {"notes": ["Every transition is moved up by 0.98 eV, which makes the least direct gap 4.94 eV, as in HSE06. That is also its band gap.", "The transition across r²SCAN's least direct gap, at Γ, is weak: its Kane energy 2|p|²/m is 0.38 eV, as a mean over polarisations. The first transition at that point whose mean Kane energy is 1 eV or more lies 0.63 eV higher.", "Direct absorption that is under 1 per μm, but can still matter in a thick piece, begins at the least direct gap of 4.94 eV.", "Some polarisation reaches 1 per μm at 4.98 eV, and at 5.50 eV all of them do, a spread of 0.52 eV. The first polarisation lies along c and the last at 26° from a, 51° apart. In between, the strongest absorption falls back to 1.8 per μm, at 5.37 eV.", "Up to 12 eV, the mean ε₂, smoothed by 0.1 eV, has peaks of 0.86 at 6.6 eV, 3.7 at 8.6 eV, 4.0 at 10.1 eV and 4.6 at 11.3 eV.", "The onsets share the error of HSE06's gap. In our tests on crystals other than halides to which it gave 4 to 6 eV, HSE06 missed 14 measured band gaps by 0.4 eV on average, nearly always too narrow, and 28 edges of absorption by as much, either way."]}, "run_times": {"this_property": ["HSE06 single point with band energies (14 atoms, 3×3×3 k-mesh, bands at 5 k-points): 18 s on 16 vCPUs (Intel Xeon).", "r²SCAN single point with independent-particle optics, 2 runs (14 atoms, 64 k-points): 27 s (1 k-point for the optics, 53 empty bands) and 7.0 min (78 empty bands, k·p interpolation between the k-points) on 4 vCPUs (Intel Xeon).", "Together these used 35 vCPU-minutes."]}}